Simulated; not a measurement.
{"about": "The threshold displacement energy is the least kinetic energy that one atom of a crystal has to be given for a defect to be left behind. It decides which ions and electrons damage the crystal in plasma etching, ion implantation and electron microscopy, and it depends strongly on the direction of the kick.", "case": "P, bonded to 4 Ga, in GaP (zinc blende structure), kicked in one direction (random direction 4, along [1 0.08 0.09], 55° from pointing at a bonded neighbour)", "series": ["Displacing P, bonded to 4 Ga, in GaP (zinc blende structure), as the kick's direction (indexed in cubic axes) changes", "Displacing an atom X, bonded to 4 A, in crystals AX of the zinc blende structure, with the kick's direction fixed (random direction 4, along [1 0.08 0.09], 55° from pointing at a bonded neighbour), as the crystal changes"], "method": "Born–Oppenheimer molecular dynamics in r²SCAN, in VASP (plane waves to 300 eV, the PAW files Ga, P, one mean-value k-point, no spin, and Gaussian smearing of 0.1 eV), in a cell of 144 atoms at the lattice constants of r²SCAN. One atom of the relaxed crystal is given the kick, and our own velocity Verlet integrator moves the atoms on VASP's forces. Friction on the half of the atoms that lie farthest from the kick stands in for the rest of the crystal. A trajectory ends once every atom is back on a site of its own element, though not necessarily its first one, or once the damage has stopped changing. What is left is then relaxed, and counts as damage if an atom is still out of place and the cell lies over 0.5 eV above the perfect one. The kick is raised in strides of 20%, or more while no atom gets far, and the first stride that leaves damage is halved. Where an atom first went over 1.8 bonds and came back, at under two thirds of the threshold, the kicks 9.5% on either side are tried too.", "limits": "The nuclei are classical and start at rest, with no thermal or zero-point motion, which would blur the threshold. The electrons stay in their lowest state without spin, so excited states and doping play no part. The cell as a whole is neutral, though a vacancy and an interstitial in it can take opposite charges. Damage counts as lasting if it's still there at the end, however small the barrier to its healing, so much of it may not survive at room temperature. A stronger kick doesn't always leave more damage, and a narrow window of damage can be missed between the kicks that were tried, or below them.", "tests_of_the_method": "The cell's size, the friction and the rules for ending a trajectory were tested without DFT, on 180 thresholds in eight classical models of Si, diamond, SiC, GaN, CdTe, quartz and MgO, against longer runs in cells of about 4,000 atoms with no friction, and with the damage relaxed in both. Of the thresholds for any damage, 60% were the same and 86% within 20%, but 8% differed by over a factor of 1.5, and those for a vacancy and an interstitial did about as well. In the same models a search in steps of 9.5% found a lower window of damage in a tenth of the cases, a median 30% lower. The PAW files' errors at short range are from two free atoms' energy in r²SCAN, in VASP at 400 eV, less that with all electrons, in PySCF. Of 24 relaxed vacancy–interstitial pairs that were drawn at random (in Al2O3, AlN, GaAs, Ge, MgO, Si3N4, SiC, SiGe, SiO2), and run for 0.5 ps at about 250 K, 24 lasted. ", "lab_check": "In tetrahedral semiconductors this method passed its check against measurements. It sets r²SCAN's least threshold for a vacancy and an interstitial, over 10 to 16 directions, against one study's least threshold for each atom, as measured by irradiation with electrons: Si in Si, 10.4 against 12.9 eV (−19%, Loferski and Rappaport, Phys. Rev. 111, 432 (1958)); Ge in Ge, 9.52 against 14.5 eV (−34%, Loferski and Rappaport, Phys. Rev. 111, 432 (1958)); C in diamond, 31.1 against 35 eV (−11%, Phys. Rev. B 14, 3690 (1976)); C in SiC (3C), 18 against 21 eV (−14%, Limoge, C. R. Physique 9, 370 (2008)); As in GaAs, 10.4 against 10 eV (+4%, Barry et al., IEEE Trans. Nucl. Sci. 37, 1726 (1990)); P in InP, 10.4 against 8 eV (+30%, Massarani and Bourgoin, Phys. Rev. B 34, 2470 (1986)); Ga in GaN, 23.7 against 19 eV (+25%, IEEE Trans. Nucl. Sci. (2002)). The median error is 19%, against a pass mark of 25%. Of the 13 pairs whose measured values differ by a factor of 1.5 or more, 11 are in the right order, against a mark of 80%, and the error in their log ratios is 32% of those ratios' size, against a mark of 50%. Our rule for an empty site was changed after InP's first results had been seen. That is 7 of the 14 atoms that were planned, and the rest were left out for their cost and their little use in chips. Indium in InP wasn't among them, as its two measurements disagree (3 to 4 eV, and 6.7), but our 10.4 eV is at least 55% over both, and with 6.7 the pairs' order would just miss its mark. Our damage may be among any element and has to last only a picosecond or less, whereas a measurement is put down to one element, and sees only defects that last far longer.", "crystal_in_r²SCAN": {"name": "GaP (zinc blende structure)", "axes_in_which_directions_are_indexed_Å": {"a": [5.467, 0.0, 0.0], "b": [0.0, 5.467, 0.0], "c": [0.0, 0.0, 5.467]}, "volume_per_atom_Å³": 20.42, "masses_Da": {"Ga": 69.72, "P": 30.97}, "shortest_distance_between_the_supercell's_images_Å": 15.9, "the_struck_atom's_bonds_Å": {"Ga": [2.37, 2.37, 2.37, 2.37]}, "the_struck_atom's_Bader_charge": -0.8, "mean_Bader_charges": {"Ga": 0.8, "P": -0.8}}, "direction": {"name": "random direction 4, along [1 0.08 0.09], 55° from pointing at a bonded neighbour", "unit_vector": [0.992, 0.084, 0.091], "atoms_near_its_line": [{"element": "Ga", "ahead_Å": 1.35, "aside_Å": 1.95}, {"element": "Ga", "ahead_Å": 1.37, "aside_Å": 1.93}, {"element": "Ga", "ahead_Å": 4.31, "aside_Å": 1.41}]}, "threshold_displacement_energy_in_r²SCAN": {"for_any_lasting_damage": {"eV": 15.0, "between_eV": [14.3, 15.7]}, "for_a_vacancy_and_an_interstitial": {"eV": 15.0, "between_eV": [14.3, 15.7]}, "about": "Each is the middle of the two kicks that it lies between. The second needs an empty site: one that is left over when as many sites as possible are each given an atom of their own, within 0.8 of their shortest bond, or 0.65 for an atom of another element that has a nearer site. The second is usually sought up to three times the first, or 153 eV. The first also counts switched bonds and swapped atoms, if they cost over 0.5 eV. Either counts damage among any of the crystal's elements, and not only the struck one."}, "kicks_tried_in_r²SCAN": [{"kick_eV": 6.91, "outcome": "no damage: the crystal healed", "farthest_move_of_the_struck_atom_Å": 1.43, "most_kinetic_energy_of_another_atom_eV": 0.9, "fs": 127, "steps": 37, "drift_in_energy_as_percent_of_the_kick": -0.2}, {"kick_eV": 9.95, "outcome": "no damage: the crystal healed", "farthest_move_of_the_struck_atom_Å": 2.27, "most_kinetic_energy_of_another_atom_eV": 2.4, "fs": 182, "steps": 61, "drift_in_energy_as_percent_of_the_kick": 0.3}, {"kick_eV": 11.9, "outcome": "no damage: the crystal healed", "farthest_move_of_the_struck_atom_Å": 2.71, "most_kinetic_energy_of_another_atom_eV": 1.4, "fs": 175, "steps": 55, "drift_in_energy_as_percent_of_the_kick": 0.2}, {"kick_eV": 14.3, "outcome": "no damage: the crystal healed", "farthest_move_of_the_struck_atom_Å": 3.01, "most_kinetic_energy_of_another_atom_eV": 2.5, "fs": 198, "steps": 69, "drift_in_energy_as_percent_of_the_kick": 0.7}, {"kick_eV": 15.7, "outcome": "damage (empty sites: 1 P; atoms between sites or sharing one: 1 Ga and 2 P)", "farthest_move_of_the_struck_atom_Å": 5.0, "most_kinetic_energy_of_another_atom_eV": 1.7, "stored_energy_eV": 7.65, "fs": 884, "steps": 191, "drift_in_energy_as_percent_of_the_kick": -2.0}, {"kick_eV": 17.2, "outcome": "damage (empty sites: 1 P; atoms between sites or sharing one: 1 Ga and 2 P)", "farthest_move_of_the_struck_atom_Å": 5.33, "most_kinetic_energy_of_another_atom_eV": 2.1, "stored_energy_eV": 7.66, "fs": 648, "steps": 152, "drift_in_energy_as_percent_of_the_kick": 0.4}], "course_of_the_weakest_damaging_kick_in_r²SCAN": {"kick_eV": 15.7, "columns": ["fs", "the struck atom's distance from its site, Å", "its kinetic energy, eV", "the cell's potential energy, eV"], "rows": [[3.43, 0.34, 14.99, 0.72], [5.78, 0.56, 13.83, 1.87], [8.23, 0.78, 12.35, 3.3], [12.21, 1.11, 10.13, 5.33], [18.13, 1.56, 8.18, 6.7], [26.27, 2.11, 7.02, 7.31], [39.7, 2.88, 2.92, 11.39], [57.13, 3.18, 1.24, 11.14], [89.73, 3.37, 0.28, 12.25], [131.38, 3.7, 0.62, 11.99], [196.56, 4.6, 0.8, 11.26], [289.37, 4.67, 0.34, 10.95], [435.12, 4.12, 0.13, 10.89], [654.26, 4.37, 0.44, 10.24]], "highest_potential_energy": {"eV": 12.81, "as_percent_of_the_kick": 82, "fs": 75.6, "the_struck_atom's_distance_from_its_site_Å": 3.29}, "most_kinetic_energy_of_another_atom": {"element": "Ga", "eV": 1.74, "fs": 52.9}, "closest_approaches_Å": {"Ga–Ga": 2.51, "Ga–P": 1.86, "P–P": 1.88}, "error_of_the_PAW_files_for_two_free_atoms_that_close_as_percent_of_the_kick": {"Ga–P": 0.9, "P–P": -0.3}}, "what_it_leaves_in_r²SCAN": {"kick_eV": 15.7, "the_struck_atom_ends": "sharing a site of P with an atom of P, 4.2 Å from its start", "empty_sites": [{"element": "P", "from_the_struck_atom's_site_Å": 0.0}], "atoms_out_of_place": 3, "those_atoms": [{"atom": "the struck P (number 1)", "moved_Å": 4.2, "nearest_site": "P", "from_that_site_Å": 1.53, "from_the_nearest_empty_site_or_its_periodic_image_Å": 4.2, "shares_that_site_with_number": 27, "neighbours_Å": [["P", 2.11], ["Ga", 2.24], ["Ga", 2.57], ["Ga", 2.8]]}, {"atom": "another Ga (number 92)", "moved_Å": 1.3, "nearest_site": "Ga", "from_that_site_Å": 1.3, "from_the_nearest_empty_site_or_its_periodic_image_Å": 2.23, "neighbours_Å": [["P", 2.38], ["P", 2.38], ["Ga", 2.55], ["P", 2.57]]}, {"atom": "another P (number 27)", "moved_Å": 0.73, "nearest_site": "P", "from_that_site_Å": 0.73, "from_the_nearest_empty_site_or_its_periodic_image_Å": 5.88, "shares_that_site_with_number": 1, "neighbours_Å": [["P", 2.11], ["Ga", 2.33], ["Ga", 2.35], ["Ga", 2.4]]}], "atoms_that_took_a_like_atom's_site": 0, "stored_energy_eV": 7.65, "stored_as_percent_of_the_kick": 49}, "energies_by_method": {"about": "Single points in VASP, without spin, on the r²SCAN structures from the kick of 15.7 eV, each less the perfect cell's energy in the same method. They show how far the methods agree on the energies behind the threshold, and aren't thresholds themselves.", "potential_energy_of_its_highest_frame": {"r²SCAN": {"eV": 12.81}, "PBEsol": {"eV": 11.55, "percent_over_r²SCAN": -9.9}, "RPBE": {"eV": 12.14, "percent_over_r²SCAN": -5.3}, "HSE06": {"eV": 12.91, "percent_over_r²SCAN": 0.7}, "with_other_settings": {"r²SCAN on four k-points": {"eV": 12.73, "percent_over_r²SCAN": -0.7}}, "the_methods_agree_on_its_sign": true}, "energy_stored_in_the_relaxed_damage": {"r²SCAN": {"eV": 7.65}, "PBEsol": {"eV": 6.71, "percent_over_r²SCAN": -12.2}, "RPBE": {"eV": 7.14, "percent_over_r²SCAN": -6.6}, "HSE06": {"eV": 7.58, "percent_over_r²SCAN": -1.0}, "with_other_settings": {"r²SCAN on four k-points": {"eV": 7.56, "percent_over_r²SCAN": -1.1}}, "the_methods_agree_on_its_sign": true}, "spin": "In r²SCAN, a start from parallel moments on the atoms around the damage finds no lower state with spin."}, "projectiles_from_r²SCAN's_threshold_for_any_damage": {"about": "The least energy with which each could hand a free atom of this element 15.0 eV, in one head-on collision. These aren't a real ion's thresholds: it loses energy on its way in and pushes on several atoms at once, but in a compound can hand on more by way of another element's atom.", "ions_eV": {"H": 123.0, "He": 37.0, "B": 19.6, "F": 15.9, "Ar": 15.2, "As": 18.1, "Xe": 24.3}, "electron_keV": 180.0}, "structures": {"about": "Lengths are in Å, positions are Cartesian, and atoms are counted from 0.", "primitive_cell": {"symbols": ["Ga", "P"], "cell": [[0.0, 2.7334, 2.7334], [2.7334, 0.0, 2.7334], [2.7334, 2.7334, 0.0]], "positions": [[5.4668, 5.4668, 5.4668], [1.3667, 1.3667, 1.3667]]}, "struck_atom_of_the_primitive_cell": 1, "supercell_in_primitive_vectors": [[-5, 2, 2], [-2, 5, -1], [2, 1, -5]], "struck_atom_of_the_supercell": {"number": 1, "starts_at": [15.034, -9.567, -1.367]}, "supercell_after_the_kick_of_15.7_eV": {"symbols": ["Ga", "P", "Ga", "P", "Ga", "P", "Ga", "P", "Ga", "P", "Ga", "P", "Ga", "P", "Ga", "P", "Ga", "P", "Ga", "P", "Ga", "P", "Ga", "P", "Ga", "P", "Ga", "P", "Ga", "P", "Ga", "P", "Ga", "P", "Ga", "P", "Ga", "P", "Ga", "P", "Ga", "P", "Ga", "P", "Ga", "P", "Ga", "P", "Ga", "P", "Ga", "P", "Ga", "P", "Ga", "P", "Ga", "P", "Ga", "P", "Ga", "P", "Ga", "P", "Ga", "P", "Ga", "P", "Ga", "P", "Ga", "P", "Ga", "P", "Ga", "P", "Ga", "P", "Ga", "P", "Ga", "P", "Ga", "P", "Ga", "P", "Ga", "P", "Ga", "P", "Ga", "P", "Ga", "P", "Ga", "P", "Ga", "P", "Ga", "P", "Ga", "P", "Ga", "P", "Ga", "P", "Ga", "P", "Ga", "P", "Ga", "P", "Ga", "P", "Ga", "P", "Ga", "P", "Ga", "P", "Ga", "P", "Ga", "P", "Ga", "P", "Ga", "P", "Ga", "P", "Ga", "P", "Ga", "P", "Ga", "P", "Ga", "P", "Ga", "P", "Ga", "P", "Ga", "P"], "cell": [[10.9336, -8.2002, -8.2002], [10.9336, -8.2002, 8.2002], [-10.9336, -8.2002, 8.2002]], "positions": [[19.13, -5.36, 2.83], [19.17, -9.39, -2.1], [19.15, -8.19, 5.46], [15.17, -12.16, 1.21], [19.13, -10.94, 8.19], [15.04, -15.01, 4.07], [21.87, -8.19, 8.21], [17.76, -12.3, 4.06], [19.12, -13.74, 10.86], [15.03, -17.78, 6.84], [13.66, -2.72, -0.01], [9.57, -6.84, -4.1], [13.66, -5.44, 2.75], [9.55, -9.57, -1.35], [16.39, -2.71, 2.74], [12.3, -6.82, -1.39], [13.68, -8.22, 5.45], [9.57, -12.31, 1.37], [16.4, -5.47, 5.47], [12.32, -9.61, 1.38], [13.63, -10.91, 8.12], [9.55, -15.09, 4.14], [16.42, -8.19, 8.19], [12.3, -12.3, 4.08], [19.12, -5.46, 8.21], [15.04, -9.58, 4.08], [13.63, -13.71, 10.9], [9.94, -17.37, 7.31], [16.26, -10.96, 10.75], [12.41, -14.93, 6.86], [19.1, -8.27, 10.96], [15.07, -12.25, 6.81], [13.65, -16.44, 13.69], [9.54, -20.52, 9.56], [10.95, -2.71, 2.71], [6.82, -6.85, -1.4], [8.2, -8.21, 5.46], [4.11, -12.34, 1.4], [10.94, -5.5, 5.47], [6.82, -9.58, 1.36], [13.66, -2.73, 5.48], [9.57, -6.88, 1.32], [8.22, -10.93, 8.21], [4.16, -15.14, 4.21], [10.94, -8.19, 8.2], [6.84, -12.32, 4.11], [13.67, -5.47, 8.2], [9.55, -9.58, 4.08], [16.38, -2.76, 8.21], [12.31, -6.85, 4.09], [10.93, -10.92, 10.93], [6.84, -14.99, 6.88], [13.71, -8.17, 10.94], [9.58, -12.29, 6.83], [16.41, -5.53, 10.99], [12.26, -9.55, 6.78], [10.93, -13.67, 13.68], [6.88, -17.68, 9.54], [13.46, -11.17, 13.45], [9.67, -14.83, 9.74], [5.37, -5.58, 5.47], [1.44, -9.57, 1.44], [7.97, -3.15, 5.05], [4.12, -6.84, 1.36], [11.05, 0.1, 5.53], [6.82, -4.13, 1.32], [5.48, -8.2, 8.21], [1.37, -12.32, 4.1], [8.17, -5.46, 8.17], [4.13, -9.57, 4.13], [11.02, -2.78, 8.31], [6.82, -6.85, 4.09], [8.18, -8.19, 10.93], [4.09, -12.27, 6.83], [10.92, -5.47, 10.93], [6.85, -9.57, 6.85], [13.72, -2.75, 10.98], [9.56, -6.84, 6.83], [8.18, -10.9, 13.69], [4.14, -14.99, 9.58], [10.91, -8.2, 13.69], [6.84, -12.27, 9.59], [13.71, -5.47, 13.65], [9.57, -9.55, 9.57], [10.92, -10.93, 16.4], [6.83, -15.02, 12.3], [5.52, -0.23, 5.65], [1.39, -4.05, 1.37], [8.21, 2.72, 5.49], [4.02, -1.33, 1.26], [2.81, -5.44, 8.31], [-1.38, -9.57, 4.08], [6.16, -2.0, 7.38], [1.38, -6.84, 4.13], [8.27, 0.29, 8.47], [4.1, -4.15, 4.05], [2.72, -8.19, 10.95], [-1.38, -12.32, 6.81], [5.4, -5.4, 10.85], [1.33, -9.58, 6.83], [8.18, -2.73, 10.9], [4.04, -6.89, 6.87], [10.96, 0.0, 10.96], [6.75, -4.22, 6.73], [5.44, -8.19, 13.65], [1.38, -12.29, 9.55], [8.18, -5.47, 13.64], [4.09, -9.56, 9.57], [10.92, -2.75, 13.65], [6.83, -6.81, 9.57], [8.17, -8.21, 16.38], [4.1, -12.29, 12.31], [10.92, -5.45, 16.4], [6.82, -9.56, 12.3], [8.18, -10.95, 19.12], [4.1, -15.04, 15.02], [5.5, 5.46, 5.48], [1.37, 1.37, 1.38], [2.56, 0.2, 8.4], [-1.35, -4.03, 4.17], [5.49, 2.8, 8.18], [1.37, -1.32, 4.1], [-0.02, -5.51, 10.97], [-4.08, -9.55, 6.83], [2.82, -2.84, 10.88], [-1.37, -6.82, 6.84], [5.47, -0.01, 10.93], [1.38, -4.12, 6.89], [2.79, -5.41, 13.64], [-1.37, -9.57, 9.56], [5.5, -2.71, 13.64], [1.36, -6.83, 9.57], [2.75, -8.2, 16.41], [-1.29, -12.43, 12.15], [5.46, -5.47, 16.36], [1.35, -9.56, 12.33], [5.47, -8.22, 19.13], [1.36, -12.31, 15.04], [0.0, -0.01, 10.93], [-4.11, -4.1, 6.84], [-0.01, -2.74, 13.63], [-4.09, -6.85, 9.58], [0.04, -5.4, 16.4], [-4.28, -9.68, 12.09]]}}, "run_times": ["r²SCAN relaxation of the crystal's own cell in VASP (2 atoms): 31 s on 16 vCPUs (AMD EPYC).", "r²SCAN relaxation in VASP (144 atoms): 185 s on 32 vCPUs (AMD EPYC).", "a leg of a r²SCAN trajectory in VASP, 8 runs (144 atoms): 1,248 to 3,649 s each on 32 vCPUs (AMD EPYC, Intel Xeon).", "r²SCAN relaxation after a trajectory, in VASP, 2 runs (144 atoms): 497 to 1,462 s each on 32 vCPUs (AMD EPYC, Intel Xeon).", "single points in VASP (r²SCAN, PBEsol, RPBE), 3 runs (144 atoms): 105 to 175 s each on 32 vCPUs (AMD EPYC, Intel Xeon).", "single point in VASP (r²SCAN), 4 runs (144 atoms): 154 to 318 s each on 32 vCPUs (AMD EPYC).", "single points in VASP (r²SCAN, HSE06), 3 runs (144 atoms): 1,074 to 1,683 s each on 32 vCPUs (AMD EPYC, Intel Xeon).", "r²SCAN single point in VASP, with Bader's charges by critic2 (144 atoms): 121 s on 32 vCPUs (AMD EPYC)."]}